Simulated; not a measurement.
{"film": "amorphous InGaZnO₄ of low density (4.75 g/cm³)", "defect": "a proton", "series": "Protons in whole cells of amorphous In–Ga–Zn oxides, from film to film", "method": "Plane-wave PAW DFT in our DFT code, at the one k-point (¼, ¼, ¼) and at the film's own fixed lattice. r²SCAN found the structures, with the middle of a smooth cutoff at 330 eV in the searches and then at 540 eV. HSE06, DD-PBE0 and HISS are single points at those structures, at 510 eV. DD-PBE0 has 1/ε∞ = 0.337 of exact exchange, by the film's calculated ε∞, and HISS is a double range-separated hybrid. An even number of electrons was relaxed without spin, and then tested for a lower magnetic state in r²SCAN, but not in the hybrids. \"HSE06, relaxed\" has each structure converged again in HSE06. The search alone was at the k-point (½, ½, ½). A site is named by the metals about its O in the perfect film. The proton was relaxed from three starts on every O, and from more on the lower ones, with no anneal of the film. The hydride was relaxed in holes throughout the cell, and again about the lowest. A minimum or a hop wasn't kept if its atoms that move over 0.5 Å are 20 or more, and form a chain across the cell, and so join their own images. A glass can relax for good when it's disturbed. So at low or limiting minima the defect was undone and the film relaxed, and any gain of over 0.05 eV was added back there, and at each minimum that is nearer to that film than to the first. That test can miss a gain, so a low site may still owe some of its depth to one. It can also find a gain that a form hadn't taken, which puts that form too high. At −1, H was also searched throughout the cell as a hydroxyl beside two electrons that metals trap, mostly by drawing two metals together as the O between them made way. That search was at (¼, ¼, ¼), and passed over any form whose undoing left the glass itself lower. Each such form has its own correction for images. It had no hops, so how fast it arises is unknown. The table's energies are r²SCAN single points at 540 eV on the search's structures. An O's lowest minimum may also be one that the search for hops came upon, and the low sites were searched hardest. The cell's lowest were relaxed again at 540 eV. A linear fit of ours, of the hybrids' energies to interatomic distances, then picked any further minima of charge +1 that a hybrid might put under the lowest, and up to three of those were converged too. One was passed over if it lay in another relaxed film, or if its own or a neighbour's undoing showed a gain in r²SCAN, or by that fit one of over half its depth in a hybrid. No value is the fit's. A formation energy has the Fermi level at the same method's conduction edge, with the atoms at rest, counts O from ½O₂ and H from ½H₂, and has Kumagai and Oba's correction for a charge's images, as the mean over the cell's converged structures at that charge. The level is the Fermi level at which the lowest forms that were found at the two charges tie, wherever they lie in the cell. It's counted from that edge, so one in the gap is negative. Lengths, charges and harmonic wavenumbers are r²SCAN's. In, Ga and Zn count as bonded to O within 2.65, 2.35 and 2.5 Å, and to H within 2.45, 2.2 and 2.25. A bond to O is broken or made if it passes that by 0.15 Å on both sides.", "film's_making": "The film is modelled by 8 cubic, periodic and stoichiometric cells of 168 atoms, with no surface and no hydrogen of their own. A learned potential cooled each from a melt, at 10 K/ps from 1,900 to 700 K, in a swollen box that it then released, which left it less dense, with wider voids. r²SCAN relaxed the cells to zero pressure, though a cube keeps a shear stress of about 1 GPa, and aged them: it put a vacancy (neutral, and +2) or a proton at each O, or a hydride beside each metal atom, relaxed, undid that and relaxed again, and kept any form that was over 0.04 eV lower with no O–O or metal–metal bond. A wider search can still find lower ones. A sputtered or ALD film isn't made so, and its structure may differ.", "known_errors": "In six cells of different compositions, r²SCAN's search for the proton went on with more starts at every O and about 70% more hops, which lowered the lowest site in one, by 0.06 eV. An anneal by a learned potential, of 32 ps at up to 900 K, then led to a deeper site in two, by 0.12 and 0.18 eV (9 and 15% of the long-range barrier), or in all six, by up to 0.5, if changes that span the cell count. None of those cells was of lowered density. Some of a site's depth in a hybrid may be a gain of the film's that r²SCAN lacks. The remaining tests were of defects at single sites in such films. Forms in five compositions were relaxed again in cells eight times as large, in r²SCAN at the lower cutoff and with no new search. Some bare vacancies then gave their electrons to the band, and fell by 0.4 to 1.5 eV (30% of r²SCAN's gap or more), so the small cell can hold forms that a film wouldn't. They were all three neutral ones whose filled level lay within 0.3 eV of the conduction edge, three of 13 from there to 0.7, and seven of nine at +1 within 0.6, but none of 13 deeper forms. With electrons kept at the defect, 39 levels moved by 0.05 eV (root mean square; 4% of that gap), and 81 formation energies by 0.06, but 20 others, in which more than five atoms move over 0.5 Å, by 0.18 (15%). At the same structures, 16 r²SCAN levels differed in VASP by 0.04 eV, and 40 formation energies by 0.07 (root mean squares; 3 and 5% of the gap). From each method's conduction edge, 29 levels lay on average 0.57 eV higher in r²SCAN than in the RPA with G₀W₀'s edge, and 0.40 higher in HSE06 (19 and 14% of G₀W₀'s gap). DD-PBE0's and HISS's differed from the RPA's by 2 and 5% of it (root mean squares), though their gaps are 17% wider. Those tests were made before the hydroxyl was searched at −1. With about twice the starts its energy stayed within 0.05 eV at 17 of 24 sites, fell at six, by up to 0.3 eV (about 25% of r²SCAN's gap), and rose at one, by 0.4. A site then also starts from the whole cell's other minima, which lowered about one in eight, by a median of 0.3 eV and up to 1.2. Others may be missed by as much. In cells eight times as large, 20 forms with two electrons trapped beside one H were relaxed again too. Five of the nine whose filled level lay over r²SCAN's conduction edge or within 0.3 eV of it gave them to the band, but none of 11 deeper ones. With their electrons kept, their levels moved by 0.05 eV (root mean square; 3% of r²SCAN's gap). With the hydroxyl, 13 r²SCAN levels differed in VASP by 0.02 eV (2% of the gap), and 11 lay on average 0.57 eV over the RPA's, HSE06's 0.36 over, DD-PBE0's 0.04 under and HISS's 0.06 over (19, 12, 1 and 2% of G₀W₀'s gap). The correction for images puts its whole charge at the H, which by a model of two point charges lowers its level by about 0.02 eV.", "lab_check": "We found no measured thermodynamic level or formation energy of this defect in an amorphous film, so those and their trends with composition are unchecked. r²SCAN and HSE06 make H a shallow donor in crystalline ZnO, In₂O₃ and β-Ga₂O₃, as H or muonium is observed to be, while DD-PBE0 and HISS put its (+1/−1) level 0.3 eV under β-Ga₂O₃'s conduction edge. In dense amorphous InGaZnO₄ each method makes the lowest H⁺ stabler than the lowest H⁻ up to the conduction edge, in all eight cells, and in HSE06 no neutral atom was stable at any of 58 sites, as measured carriers and muons imply. A hydroxyl beside two trapped electrons, which was searched after that check, is stabler than the cell's lowest H⁺ at the edge in one of them in DD-PBE0 and HISS, and in none in r²SCAN or HSE06. With no bar set, H⁻'s filled level there (at the 50 or so sites where it stood out from the valence band) was on average 27% shallower in HSE06 than a measured state that grows with H but may be OH's, and 3 to 6% deeper in HISS and DD-PBE0. Five of hydrogen's harmonic wavenumbers in crystalline ZnO and In₂O₃ were 5.3% from measured ones in r²SCAN (root mean square, with the stretches' anharmonicity taken out), which just misses our bar of 5%. HSE06's gap of amorphous InGaZnO₄ is 21% under measured ones, and DD-PBE0's and HISS's are 8 to 9% over.", "cell": {"name": "cell 4", "atoms": "In24 Ga24 Zn24 O96", "side_Å": 13.71, "film's_density_g/cm³": 4.75, "defects_per_cm³": "4e+20"}, "table_in_r²SCAN": {"columns": "the O and its metals; and at its lowest minimum, H's distances to that O and to the next in Å, the furthest move of an atom of the film in Å, and the energy. Energies are in eV, over the table's lowest.", "rows": ["72 In3 0.984 1.67 0.8 0.75", "73 In2Zn 0.981 2.26 0.5 0.82", "74 In2Ga 0.981 1.93 1.6 1.16", "75 GaZn2 0.999 1.81 2.2 1.01", "76 InGa2Zn 1.018 1.53 0.7 1.25", "77 Ga2Zn 0.967 3.19 0.3 0.93", "78 InGaZn 0.966 2.63 0.2 0.70", "79 InGaZn 0.968 2.91 0.2 1.63", "80 GaZn2 0.968 2.89 1.2 1.28", "81 Ga2Zn 0.967 2.76 0.7 0.75", "82 In2Zn2 0.990 1.83 0.6 1.55", "83 Ga2Zn 1.000 1.79 0.3 1.71", "84 InGaZn 0.966 3.08 0.5 1.19", "85 In2Ga 0.964 2.68 1.0 1.74", "86 In2Ga 0.969 2.54 0.2 0.89", "87 InGa2 0.978 2.19 0.3 1.61", "88 InGaZn 0.986 2.05 2.1 1.24", "89 InGaZn 1.002 1.65 3.7 0.00", "90 InGa2 0.997 1.72 0.7 1.17", "91 In2GaZn 0.977 2.07 0.6 0.89", "92 InGaZn2 0.990 1.76 0.8 1.89", "93 In2Zn 0.994 1.62 1.0 0.34", "94 InZn2 0.972 2.35 0.4 1.00", "95 In2Zn 0.970 2.71 0.4 1.07", "96 In2Ga 0.967 2.76 1.2 0.50", "97 In2Zn 0.970 2.84 0.7 0.86", "98 In3Ga 1.029 1.51 0.7 0.92", "99 InGaZn 0.981 1.96 1.1 1.06", "100 InGa2 1.016 1.55 1.0 1.45", "101 InZn3 0.964 2.42 1.1 1.08", "102 InGa2 0.973 2.67 0.4 1.81", "103 In2Ga 0.981 1.93 0.9 0.89", "104 In2GaZn 0.977 2.41 1.1 1.60", "105 InGaZn 1.019 1.64 0.4 1.54", "106 GaZn2 0.982 1.98 0.8 1.10", "107 In2GaZn 0.986 1.98 1.3 2.05", "108 InZn2 0.981 2.02 0.8 0.99", "109 InGaZn 0.970 2.02 1.0 0.75", "110 In2GaZn 0.977 2.17 0.9 0.98", "111 Ga2Zn 1.030 1.54 0.7 1.14", "112 In2GaZn 0.985 1.86 0.9 1.81", "113 InGaZn 0.973 2.37 0.9 1.04", "114 In2GaZn 0.973 2.27 0.8 2.01", "115 In2Zn2 0.998 1.65 1.0 0.73", "116 In3 0.977 2.16 0.8 1.29", "117 In2Ga 0.972 2.27 0.5 0.79", "118 In2Ga 1.030 1.50 1.1 0.82", "119 In2Zn 0.970 2.94 0.2 1.42", "120 Ga2Zn 0.980 1.97 0.5 0.82", "121 InZn2 0.987 1.82 0.4 1.28", "122 InGaZn 0.976 2.28 0.2 0.85", "123 InGa2 0.983 2.25 0.4 1.38", "124 InZn2 1.027 1.54 0.7 1.12", "125 In2Ga 1.025 1.53 1.8 0.92", "126 InGaZn 0.967 2.48 1.8 0.99", "127 In2Zn 0.992 1.93 0.7 1.58", "128 InGaZn 0.995 1.84 0.5 1.64", "129 In2Ga 0.995 1.84 0.3 1.22", "130 InGaZn 0.971 2.34 1.1 1.10", "131 InGaZn 0.979 2.05 1.0 1.59", "132 Zn4 0.990 1.77 0.9 1.24", "133 Ga2Zn 0.983 2.12 0.5 1.56", "134 InGa 0.966 2.87 0.3 0.86", "135 In2Ga 0.984 1.80 1.7 0.79", "136 Ga2Zn 1.074 1.40 0.3 0.52", "137 Ga2Zn 1.040 1.46 0.6 1.28", "138 GaZn2 0.977 2.34 0.6 0.77", "139 InGaZn 0.972 2.43 0.6 0.73", "140 InGaZn 1.028 1.57 0.6 1.26", "141 InGa2 0.970 2.81 0.3 1.81", "142 GaZn2 0.973 2.46 0.5 1.43", "143 In2Zn 1.001 1.56 1.5 0.74", "144 Ga2Zn 0.976 2.06 0.5 1.00", "145 InGaZn 0.985 2.06 0.3 1.01", "146 Ga2Zn 0.973 2.41 0.8 1.85", "147 In3 0.970 2.71 0.3 1.06", "148 InZn3 0.967 2.33 0.9 1.50", "149 InGaZn 0.972 2.97 0.3 1.92", "150 In2GaZn 0.983 1.93 0.8 1.76", "151 InGa2 0.970 2.81 0.7 1.71", "152 InGaZn2 1.021 1.60 0.4 2.01", "153 In2Zn2 1.048 1.46 2.4 0.50", "154 GaZn3 0.969 2.33 0.6 0.47", "155 In2GaZn 0.989 1.84 0.5 1.91", "156 InGa2 1.012 1.57 0.3 1.06", "157 Ga2Zn 0.982 2.09 0.8 1.53", "158 InGaZn 0.971 2.31 0.3 1.27", "159 In2Zn 0.968 2.82 0.7 0.96", "160 InGa2 1.007 1.61 1.0 1.10", "161 InGa2Zn 1.018 1.57 0.8 1.83", "162 InGaZn 1.023 1.62 2.2 0.97", "163 InGa2 0.966 2.57 0.5 1.15", "164 In2Zn 0.967 2.75 1.1 1.02", "165 InGa2 0.973 2.01 1.0 1.12", "166 GaZn3 0.970 2.54 0.8 1.72", "167 In3Ga 1.002 1.68 0.6 2.02"], "mean_eV": 1.2, "standard_deviation_eV": 0.43, "mean_by_metals_eV": {"In2Zn2": "0.93 at 3 sites", "In2Ga": "0.97 at 10 sites", "In2Zn": "0.98 at 9 sites", "In3": "1.04 at 3 sites", "InZn2": "1.10 at 4 sites", "GaZn2": "1.12 at 5 sites", "InGaZn": "1.12 at 20 sites", "Ga2Zn": "1.19 at 11 sites", "InGa2": "1.40 at 11 sites", "In2GaZn": "1.63 at 8 sites"}}, "cell's_gap_eV": {"r²SCAN": 1.08, "HSE06": 2.24, "DD-PBE0": 3.78, "HISS": 3.04, "HSE06, relaxed": 2.31}, "lowest_at_charge_+1": [{"site": "O 89 (InGaZn)", "its_metals_in_the_perfect_film_(and_how_many_O_each_has)": "Ga at 1.83 Å (4 O), Zn at 1.94 Å (4 O), In at 2.08 Å (4 O)", "hydrogen_is": "a hydroxyl", "hydrogen": [{"nearest_O_Å": 1.002, "next_O_Å": 1.65, "between_those_O_Å": 2.61, "nearest_O's_metals": "Ga at 1.87 Å (4 O), In at 2.12 Å (5 O)", "Bader_charge_e": 0.64}], "H's_wavenumbers_cm⁻¹": [3016, 1260, 885], "film's_change": {"furthest_move": "Zn by 3.66 Å", "move_over_0.5_Å": "2 Zn, 1 In and 3 O", "bonds_broken": "4 Zn–O", "bonds_made": "1 In–O and 4 Zn–O"}, "atoms_within_3.5_Å_xyz": "H 0.00 0.00 0.00; O 0.56 0.42 -0.72; O -0.39 -0.58 1.49; Ga 1.93 1.20 0.29; In 0.66 -1.00 -2.29; O 0.15 -2.60 -0.60; Zn 1.41 -0.98 2.31; O 1.21 2.23 1.66; O 2.79 -0.19 1.20; Ga -1.80 -1.74 1.79; Zn -0.88 0.53 2.99; O -1.32 -1.49 -2.62; Zn -1.76 -2.61 -1.07; O -2.91 -1.84 0.35", "formation_energy_eV": {"r²SCAN": -1.48, "HSE06": -1.25, "DD-PBE0": -0.7, "HISS": -1.04, "HSE06, relaxed": -1.21}, "notes": ["This site came from another search of the cell, and was added once this one had ended. No hop from it or form at −1 about it was tried here, so the long-range barrier and D hold only once it's in equilibrium with the other sites. The lowest way out of it that a search at a single site found was 1.75 eV high in r²SCAN.", "With this form undone and the film converged, the film gains 0.08 eV in r²SCAN, −0.04 eV in HSE06, −0.08 eV in DD-PBE0 and −0.12 eV in HISS. Only a gain in the search's r²SCAN is added back.", "Here or in a minimum beside it the film itself has relaxed for good, for which 0.08 eV, from the search, was added to every method's energy."]}, {"site": "O 93 (In2Zn)", "its_metals_in_the_perfect_film_(and_how_many_O_each_has)": "Zn at 1.93 Å (4 O), In at 2.03 Å (5 O), In at 2.06 Å (5 O)", "hydrogen_is": "a hydroxyl", "hydrogen": [{"nearest_O_Å": 0.994, "next_O_Å": 1.63, "between_those_O_Å": 2.6, "nearest_O's_metals": "In at 2.05 Å (5 O), In at 2.14 Å (5 O)", "Bader_charge_e": 0.63}], "H's_wavenumbers_cm⁻¹": [3108, 1272, 787], "film's_change": {"furthest_move": "Zn by 1.04 Å", "move_over_0.5_Å": "1 Zn and 1 Ga", "bonds_broken": "1 Ga–O and 1 Zn–O", "bonds_made": "1 Ga–O and 1 Zn–O"}, "atoms_within_3.5_Å_xyz": "H 0.00 0.00 0.00; O -0.61 -0.21 0.76; O 0.70 0.61 -1.34; Ga -0.93 1.12 -2.07; In -2.58 -0.03 -0.04; In 0.37 -1.11 2.32; Ga 1.87 1.94 -0.83; O -1.94 -0.48 -2.00; O -2.03 1.93 -0.79; Zn 2.01 -0.50 -2.36; O 2.24 2.22 0.97; O 3.23 0.25 -0.94; Zn 0.85 2.31 2.34; O 2.51 -0.68 2.30", "formation_energy_eV": {"r²SCAN": -1.15, "HSE06": -0.99, "DD-PBE0": -0.41, "HISS": -0.75, "HSE06, relaxed": -0.95}}], "lowest_H⁻_at_charge_−1,_from_173_starts": [{"hydrogen_is": "H on metal", "hydrogen": [{"nearest_O_Å": 2.716, "its_metals": "In at 1.86 Å (4 O), Zn at 1.96 Å (4 O)", "Bader_charge_e": -0.42}], "H's_wavenumbers_cm⁻¹": [1273, 733, 552], "film's_change": {"furthest_move": "In by 1.29 Å", "move_over_0.5_Å": "1 In and 3 Zn", "bonds_broken": "1 In–O and 1 Zn–O", "bonds_made": "2 Zn–O"}, "atoms_within_3.5_Å_xyz": "H 0.00 0.00 0.00; In 0.04 0.55 1.78; Zn -0.44 0.81 -1.73; O -1.51 2.15 -0.69; O 0.43 2.64 1.64; Zn -2.63 1.60 0.79; O 0.87 2.21 -2.33; O -1.87 1.22 2.52; O 2.09 0.71 2.59; O 0.11 -1.03 3.26; O 0.31 -0.22 -3.42", "formation_energy_eV": {"r²SCAN": 0.16, "HSE06": -0.13, "DD-PBE0": -0.76, "HISS": -0.44, "HSE06, relaxed": -0.17}}, {"hydrogen_is": "H on metal", "hydrogen": [{"nearest_O_Å": 2.706, "its_metals": "In at 1.86 Å (4 O), Zn at 1.97 Å (4 O)", "Bader_charge_e": -0.42}], "H's_wavenumbers_cm⁻¹": [1260, 732, 556], "film's_change": {"furthest_move": "In by 1.27 Å", "move_over_0.5_Å": "1 In and 1 O", "bonds_broken": "1 In–O"}, "atoms_within_3.5_Å_xyz": "H 0.00 0.00 0.00; In -0.01 0.54 1.78; Zn -0.46 0.79 -1.74; O -1.57 2.09 -0.69; Zn -2.68 1.43 0.75; O 0.31 2.66 1.68; O 0.87 2.17 -2.32; O -1.95 1.05 2.48; O 2.05 0.71 2.57; O 0.10 -1.06 3.26; O 0.32 -0.26 -3.44", "formation_energy_eV": {"r²SCAN": 0.19, "HSE06": -0.13, "DD-PBE0": -0.75, "HISS": -0.42, "HSE06, relaxed": -0.17}}], "level_(+1/−1)_with_H⁻_alone_at_−1,_from_the_conduction_edge_eV": {"r²SCAN": 0.82, "HSE06": 0.56, "DD-PBE0": -0.03, "HISS": 0.3, "HSE06, relaxed": 0.52}, "methods_agree_on_its_sign": false, "lowest_hydroxyls_beside_two_trapped_electrons_at_charge_−1,_from_351_starts": [{"hydrogen_is": "a hydroxyl", "hydrogen": [{"nearest_O_Å": 0.975, "next_O_Å": 2.07, "between_those_O_Å": 3.0, "nearest_O's_metals": "Zn at 1.97 Å (4 O), Zn at 2.09 Å (4 O)", "Bader_charge_e": 0.59}], "trapped_electrons": {"of_the_highest_filled_level": "In with 3 O has 36% (and gains 1.02 e), Zn with 4 O has 8% (and gains 0.09 e)", "closest_of_those_metals": "In–Zn at 3.04 Å, against 5.09 in the perfect film"}, "H's_wavenumbers_cm⁻¹": [3553, 916, 745], "film's_change": {"furthest_move": "In by 2.06 Å", "move_over_0.5_Å": "1 In and 1 O", "bonds_broken": "2 In–O"}, "atoms_within_3.5_Å_xyz": "H 0.00 0.00 0.00; O -0.81 0.45 -0.30; O 1.42 -1.50 0.17; Zn -2.20 -1.12 -0.35; Zn -1.12 0.68 -2.24; In 1.93 -0.16 -1.98; Zn 0.39 2.90 -0.13; O 1.70 1.97 -1.37; O -1.26 -2.79 0.15; Ga 0.48 -3.03 0.63; O 1.38 1.69 2.46; O -2.65 -0.53 -2.13; O -2.30 1.00 2.37; Ga 3.16 -1.23 0.73", "formation_energy_eV": {"r²SCAN": -0.16, "HSE06": -0.57, "DD-PBE0": -1.11, "HISS": -0.74, "HSE06, relaxed": -0.6}}, {"hydrogen_is": "a hydroxyl", "hydrogen": [{"nearest_O_Å": 0.972, "next_O_Å": 2.22, "between_those_O_Å": 3.17, "nearest_O's_metals": "Zn at 1.93 Å (4 O), In at 2.06 Å (5 O)", "Bader_charge_e": 0.61}], "trapped_electrons": {"of_the_highest_filled_level": "In with 3 O has 25% (and gains 0.77 e), In with 4 O has 14% (and gains 0.36 e)", "closest_of_those_metals": "In–In at 2.96 Å, against 4.99 in the perfect film"}, "H's_wavenumbers_cm⁻¹": [3609, 928, 646], "film's_change": {"furthest_move": "In by 1.83 Å", "move_over_0.5_Å": "1 In and 1 O", "bonds_broken": "2 In–O", "bonds_made": "1 Zn–O"}, "atoms_within_3.5_Å_xyz": "H 0.00 0.00 0.00; O 0.30 0.07 -0.92; O -0.06 -0.30 2.20; O 0.24 2.20 0.89; In 0.31 2.10 -1.29; Zn -0.44 -0.74 -2.51; Zn 0.31 -2.08 1.76; O -0.39 -2.59 -2.07; O 1.25 -3.11 0.48; O -2.48 1.87 1.55", "formation_energy_eV": {"r²SCAN": -0.09, "HSE06": -0.4, "DD-PBE0": -0.99, "HISS": -0.64, "HSE06, relaxed": -0.43}}, {"hydrogen_is": "a hydroxyl", "hydrogen": [{"nearest_O_Å": 0.966, "next_O_Å": 2.33, "between_those_O_Å": 2.6, "nearest_O's_metals": "Zn at 2.02 Å (4 O), Zn at 2.16 Å (5 O), In at 2.31 Å (3 O)", "Bader_charge_e": 0.58}], "trapped_electrons": {"in_a_bond_whose_level_is_mixed_with_r²SCAN's_highest_valence_state,_or_lies_under_it": "In with 3 O (and gains 0.58 e), In with 3 O (and gains 0.54 e)", "closest_of_those_metals": "In–In at 2.72 Å, against 3.76 in the perfect film"}, "H's_wavenumbers_cm⁻¹": [3742, 824, 563], "film's_change": {"furthest_move": "In by 1.42 Å", "move_over_0.5_Å": "1 In and 1 O", "bonds_broken": "3 In–O", "bonds_made": "1 Zn–O"}, "atoms_within_3.5_Å_xyz": "H 0.00 0.00 0.00; O 0.76 -0.59 -0.10; O -1.60 -1.70 -0.04; Zn 0.18 -2.47 0.79; Zn 2.16 -0.55 1.36; In 1.03 -0.75 -2.39; O -2.10 0.84 1.57; Ga -2.05 -1.01 1.57; O -1.42 2.09 -1.37; Ga -2.62 1.73 -0.01; O -0.60 -1.72 2.56; O -0.75 -0.26 -3.19", "formation_energy_eV": {"r²SCAN": -0.04, "HSE06": -0.38, "DD-PBE0": -0.96, "HISS": -0.6, "HSE06, relaxed": -0.41}}], "that_level_with_the_lower_of_H⁻_and_a_hydroxyl_beside_two_trapped_electrons_eV": {"r²SCAN": 0.66, "HSE06": 0.34, "DD-PBE0": -0.2, "HISS": 0.15, "HSE06, relaxed": 0.31}, "methods_agree_on_that_one's_sign": false, "notes": ["The defect was undone at 83 minima of charge +1, and gains of up to 0.33 eV were added back at 6 of all 309."], "run_times": ["rough r²SCAN relaxations of a search, in our DFT code, 37 runs (168 to 169 atoms): 8 to 58 s each on one H200.", "rough r²SCAN relaxations of a search, in our DFT code, 13 runs (169 atoms): 15 to 54 s each on one H100.", "rough r²SCAN relaxations of a search, in our DFT code, 28 runs (169 atoms): 293 to 612 s each on 8 vCPUs (AMD EPYC, Intel Xeon).", "r²SCAN single points at the search's sites, with the search for lower states, in our DFT code, 4 runs (169 atoms): 91 to 119 s each on one H200.", "r²SCAN single points at the search's sites, with the search for lower states, in our DFT code (169 atoms): 15 s on one H100.", "r²SCAN relaxation and single point, in our DFT code, 3 runs (168 to 169 atoms): 20 to 22 s each on one H100.", "single points in HSE06, DD-PBE0, HISS, with the search for lower states, in our DFT code, 17 runs (169 atoms): 39 to 86 s each on one H200.", "HSE06 relaxation and single point, in our DFT code, 8 runs (168 to 169 atoms): 25 to 43 s each on one H100.", "r²SCAN relaxation and single point, in our DFT code, 9 runs (168 to 169 atoms): 13 to 19 s each on one H200.", "single points in HSE06, DD-PBE0, HISS, with the search for lower states, in our DFT code, 19 runs (168 to 169 atoms): 40 to 85 s each on one H100.", "single points in r²SCAN, HSE06, DD-PBE0, HISS, with the search for lower states, in our DFT code (168 atoms): 135 s on one H200.", "single points in HSE06, with the search for lower states, in our DFT code (168 atoms): 42 s on one H200.", "HSE06 relaxation and single point, in our DFT code, 6 runs (169 atoms): 22 to 46 s each on one H200.", "the whole cell's rough r²SCAN force constants, by finite differences, in our DFT code, 13 runs (169 atoms): 124 to 164 s each on one H200.", "the whole cell's rough r²SCAN force constants, by finite differences, in our DFT code, 16 runs (169 atoms): 132 to 168 s each on one H100.", "r²SCAN saddle search and single point, in our DFT code, 9 runs (169 atoms): 14 to 25 s each on one H200.", "HSE06 saddle search and single point, in our DFT code, 10 runs (169 atoms): 34 to 80 s each on one H200.", "r²SCAN saddle search and single point, in our DFT code, 3 runs (169 atoms): 16 s each on one H100.", "HSE06 saddle search and single point, in our DFT code, 11 runs (169 atoms): 33 to 53 s each on one H100.", "the molecule H₂ in each method, in our DFT code (2 atoms): 55 s on one H200.", "r²SCAN saddle search and single point, in our DFT code, 9 runs (169 atoms): 216 to 613 s each on 8 vCPUs (AMD EPYC, Intel Xeon).", "r²SCAN force constants by finite differences, in our DFT code, 7 runs (169 atoms): 14 to 19 s each on one H200.", "r²SCAN force constants by finite differences, in our DFT code, 3 runs (169 atoms): 15 to 19 s each on one H100.", "rough r²SCAN relaxations of a search, in our DFT code, 93 runs (168 to 169 atoms): 153 to 2,607 s each on 4 vCPUs (AMD EPYC, Intel Xeon).", "r²SCAN relaxation and single point, in our DFT code, 3 runs (169 atoms): 439 to 990 s each on 8 vCPUs (Intel Xeon).", "r²SCAN force constants by finite differences, in our DFT code, 3 runs (169 atoms): 467 to 1,288 s each on 8 vCPUs (AMD EPYC, Intel Xeon)."]}